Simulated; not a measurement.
{"formula": "Ag2TiF6", "space_group": "P4_2/mnm", "property": "elastic stiffness", "method": {"name": "r²SCAN, from the stresses under small strains with the atoms relaxed, at 0 K", "program": "dft", "known_error": "In our tests of r²SCAN on semiconductors and insulators without moments, the bulk modulus was typically 6% from the measured one (167 crystals), and the shear modulus 4%, mostly too high (57)."}, "notes": ["The remaining notes are on the crystal's structure and ground state.", "r²SCAN puts Cu's and Ag's filled d levels too high, so such a compound's gap is typically 1 to 2 eV too narrow, and can close."], "caution": "Some of these results are doubtful; see the notes after them.", "structure": {"cell": {"a": 5.188, "c": 10.321}, "sites": [["Ag", "4e", 0, 0, 0.3406], ["Ti", "2a", 0, 0, 0], ["F", "4f", 0.2548, 0.2548, 0], ["F", "8j", 0.3226, 0.3226, 0.3683]], "relaxed_in": "r²SCAN", "starting_structure": "a calculated one from the Alexandria database"}, "values": {"bulk_modulus_GPa": null, "shear_modulus_GPa": null, "young_modulus_GPa": null, "poisson_ratio": null, "elastically_stable": null, "elastic_constants_GPa": null, "density_g_per_cm3": 4.51}, "ground_state": {"method": "r²SCAN", "program": "dft", "energy_above_hull_meV_per_atom": 11, "magnetic_order": "none"}, "notes_on_the_results": {"notes": ["A strain of about 1% moves atoms by up to 0.25 Å, too far for the stresses to be taken as linear in it, so there are no reliable elastic constants. The crystal is very soft along that motion, or unstable. Atoms of the site F1, counting that element's sites in the structure's order, move furthest, one of them roughly along [1−10], under the strain ε₂ = −1%, ε₅ = +1.5% (x along a and y in the plane of a and b).", "A linear fit to the stresses all the same gives, in GPa, C₁₁ = 28.8, C₁₂ = 24.8, C₁₃ = 41.3, C₃₃ = 82.5, C₄₄ = 2.7, C₆₆ = 30.0 (atoms relaxed under strains of about 1%, x along a and y in the plane of a and b). Hill's mean of those gives a bulk modulus of 29.2 GPa and a shear modulus of 6.3 GPa. These numbers may be far off, and don't count as results.", "The remaining notes are on the crystal's structure and ground state.", "The crystal lies 11 meV per atom above another structure of this formula, one built by analogy with a form of Li₂HfF₆, in space group P-31m."]}, "run_times": {"this_property": ["r²SCAN relaxation in a fixed cell for the elastic constants, 4 runs (18 atoms, 64 k-points): from 11 s (4 steps) to 30 s (8 steps) on 16 vCPUs (AMD EPYC), summing to 85 s."]}}